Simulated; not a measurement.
{"formula": "Ba5Ca", "space_group": "P4/mmm", "property": "magnetic ground state among collinear orders", "method": {"name": "r²SCAN", "program": "dft", "known_error": "On metals with no moment on V to Ni or in an f shell in our tests, it told rightly whether a magnet has a net moment or is an antiferromagnet in 4 of 7, gave moments to 7 of 18 that have no magnetic order, and made weak magnets' moments several times too large. Its competing phases and elements may have used any of our builds. Put on one zero, their energies agreed within 0.13 meV per atom in nine of ten, but about one magnetic run in fifty ended in another state."}, "notes": ["The moments are spins alone, and a site's is that within a sphere whose radius is about 0.4 of its atom's shortest bond.", "A label such as Ba1 counts that element's sites, in the structure's order.", "The polarisation is averaged over about 0.1 eV."], "caution": "Some of these results are doubtful; see the notes after them.", "structure": {"cell": {"a": 4.945, "c": 15.502}, "sites": [["Ba", "1a", 0, 0, 0], ["Ba", "2g", 0, 0, 0.3498], ["Ba", "2h", 0.5, 0.5, 0.1743], ["Ca", "1d", 0.5, 0.5, 0.5]], "relaxed_in": "r²SCAN", "starting_structure": "a calculated one from the Alexandria database"}, "values": {"magnetic_order": "ferromagnetic", "kind_of_order_is_decided_in_this_method": false, "net_moment_μB_per_formula_unit": 0.29, "magnetisation_T": 0.009, "site_moments_μB": {"Ba1": 0.05, "Ba3": 0.04}, "spin_polarisation_at_fermi_level_percent": 16, "list_of_orders": [{"order": "parallel spins", "energy_meV_per_magnetic_atom": 0}, {"order": "parallel spins on Ca with Ba1 opposed (0.2 μB on Ca)", "energy_meV_per_magnetic_atom": 47}, {"order": "no moments", "energy_meV_per_magnetic_atom": 62}]}, "ground_state": {"method": "r²SCAN", "program": "dft", "energy_above_hull_meV_per_atom": 0}, "notes_on_the_results": {"notes": ["A rougher run with slight opposed spins ended close enough in energy to parallel spins that those may not be the lowest, so the kind of order isn't decided.", "By their coarse meshes of k-points, the list's energies can be several meV off.", "DFT often gives a metal weak moments that the real one lacks, so this one's may not be real.", "This is the lowest state found from eight collinear starts. The list's distances and energies, per magnetic atom, are from rougher runs with fewer k-points, on the structure relaxed from parallel spins. With the two compared states relaxed and with the full k-points, the best other state lies 40 meV per magnetic atom higher. One rougher run, whose opposed spins are slight within the atomic spheres, ended 19.1 meV per magnetic atom above parallel spins, and isn't counted among the other states. So parallel spins may lead by less or not at all. The atoms that count as magnetic here are 3/5 of the Ba."]}}